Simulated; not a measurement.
{"formula": "ZrF4", "space_group": "P2_1/c", "property": "thermal expansion", "method": {"name": "the quasi-harmonic approximation to first order (Grüneisen's relation), by finite displacements in r²SCAN", "program": "The DFT code for the forces and stresses, with our own scripts for the phonons and their sums", "known_error": "In our test of r²SCAN on 31 insulators without moments, mostly simple and all bonded in three dimensions, the mean coefficient near 300 K was typically 9% from the measured one, and nine in ten were within 20%, while the seven whose axes were compared, all uniaxial, were typically 1 × 10⁻⁶/K off along an axis and 4 at worst, which a crystal that expands more may exceed."}, "notes": ["The phonons are frozen waves at 4 special wavevectors, in supercells of up to 40 atoms, with the crystal pulled and pushed by up to 0.8%.", "The modes and the stiffness are kept as at 0 K, so above 300 K a real crystal's coefficient usually rises further than these do.", "The full quasi-harmonic approximation, which lets the crystal soften as it swells and here, as a simplification, takes each frequency as a straight line in the strain, tends to overshoot in insulators.", "The listed modes are at the volume of 0 K, and their Grüneisen parameters are for pressure from all sides. A single mode's is less sure than a group's, above all at a low frequency.", "Left out are defects, melting and other changes of phase, and any anharmonicity beyond the modes' shift with strain.", "A mean coefficient is over the directions, and at one temperature unless a range is named. The bulk moduli are Reuss's bound. Those at 0 and 300 K are the static lattice's at those temperatures' volumes, so they have only the softening that comes from swelling. The modes are grouped by frequency, and their Grüneisen parameters are weighted by heat capacity. Those, the thermal pressures and any compliances are at the volume of 0 K with zero-point motion, and the mean coefficient is the thermal pressure over three times the modulus there.", "Wavevectors q are in the reciprocal axes of the conventional cell.", "The remaining notes are on the crystal's structure and ground state.", "The measured crystal that matches it was made under high pressure, and may be only metastable at normal pressure.", "The gap of a halide in r²SCAN is typically 25 to 35% too narrow, by our tests."], "caution": "Some of these results are doubtful; see the notes after them.", "values": {"mean_linear_expansion_at_300_K_1e-6_per_K": 8.8, "expansion_by_axis_at_300_K_1e-6_per_K": {"a": 2.2, "b": 8.0, "c": 9.3}, "principal_expansions_at_300_K_1e-6_per_K": [-3.7, 8.0, 22], "mean_linear_expansion_by_temperature_1e-6_per_K": {"100 K": 3.1, "200 K": 7.0, "300 K": 8.8, "400 K": 9.6, "500 K": 10.0, "700 K": 10.4, "1000 K": null, "1300 K": null}, "mean_linear_expansion_from_300_to_1000_K_1e-6_per_K": null, "fully_quasi_harmonic_expansion_at_300_K_1e-6_per_K": 8.8, "mean_gruneisen_parameter_at_300_K": 0.9, "mean_frequency_by_third_of_the_modes_cm-1": {"lowest": 156, "middle": 289, "highest": 466}, "gruneisen_parameter_by_third_of_the_modes": {"lowest": 0.6, "middle": 1.0, "highest": 1.1}, "part_of_mean_expansion_by_third_of_the_modes_1e-6_per_K": {"lowest": 2.3, "middle": 3.5, "highest": 3.0}, "thermal_pressure_at_300_K_MPa_per_K": 2.5, "zero_point_swelling_percent_of_volume": 0.77, "volume_at_300_K_Å3_per_atom": 12.16, "density_at_300_K_g_per_cm3": 4.57, "static_bulk_modulus_GPa": 97, "bulk_modulus_at_0_K_GPa": 97, "bulk_modulus_at_300_K_GPa": 97, "heat_capacity_at_constant_pressure_at_300_K_J_per_K_mol_atoms": 20.7, "specific_heat_at_300_K_J_per_g_K": 0.619, "calculated_wavevectors": [{"at": "q = (0, 0, 1/2)", "percent_of_zone": 25.0, "modes_as_cm-1_and_gruneisen_parameter": [[42, -0.8], [42, -0.8], [93, 0.3], [93, 0.3], [117, 0.2], [117, 0.2], [127, 0.9], [127, 0.9], [163, 0.1], [163, 0.1], [166, -0.1], [166, -0.1], [181, 0.53], [181, 0.53], [204, 0.75], [204, 0.75], [216, 0.38], [216, 0.38], [223, 1.92], [223, 1.92], [228, 1.53], [228, 1.53], [236, 0.06], [236, 0.06], [250, 0.86], [250, 0.86], [259, 1.36], [259, 1.36], [288, 1.39], [288, 1.39], [306, 1.52], [306, 1.52], [310, 1.16], [310, 1.16], [317, 1.6], [317, 1.6], [342, 0.24], [342, 0.24], [344, 0.62], [344, 0.62], [364, 0.64], [364, 0.64], [382, 1.63], [382, 1.63], [404, 0.97], [404, 0.97], [434, 0.86], [434, 0.86], [444, 1.31], [444, 1.31], [451, 1.6], [451, 1.6], [460, 1.67], [460, 1.67], [499, 0.39], [499, 0.39], [595, 0.75], [595, 0.75], [645, 1.07], [645, 1.07]]}, {"at": "q = (0, 1/2, 1/2)", "percent_of_zone": 25.0, "modes_as_cm-1_and_gruneisen_parameter": [[98, 1.3], [98, 1.3], [111, -0.2], [111, -0.2], [114, 0.6], [114, 0.6], [142, 0.7], [142, 0.7], [168, 0.0], [168, 0.0], [169, 0.6], [169, 0.6], [176, 0.34], [176, 0.34], [198, 1.04], [198, 1.04], [198, 0.96], [198, 0.96], [215, 1.23], [215, 1.23], [220, 0.77], [220, 0.77], [237, 0.96], [237, 0.96], [249, 0.96], [249, 0.96], [258, 0.95], [258, 0.95], [284, 1.12], [284, 1.12], [302, 1.16], [302, 1.16], [317, 1.14], [317, 1.14], [322, 0.95], [322, 0.95], [344, 1.16], [344, 1.16], [346, 0.56], [346, 0.56], [374, 1.38], [374, 1.38], [378, 1.2], [378, 1.2], [403, 0.92], [403, 0.92], [426, 1.43], [426, 1.43], [428, 1.27], [428, 1.27], [450, 1.21], [450, 1.21], [460, 1.27], [460, 1.27], [494, 0.49], [494, 0.49], [614, 1.09], [614, 1.09], [632, 0.92], [632, 0.92]]}, {"at": "q = (1/2, 0, 1/2)", "percent_of_zone": 25.0, "modes_as_cm-1_and_gruneisen_parameter": [[109, 1.8], [109, 1.8], [115, 1.1], [115, 1.1], [128, 1.5], [128, 1.5], [135, 1.0], [135, 1.0], [163, 0.7], [163, 0.7], [168, 0.1], [168, 0.1], [177, 0.82], [177, 0.82], [185, 0.34], [185, 0.34], [199, 0.82], [199, 0.82], [204, 0.57], [204, 0.57], [231, 0.61], [231, 0.61], [240, 1.18], [240, 1.18], [264, 1.44], [264, 1.44], [266, 1.17], [266, 1.17], [278, 1.12], [278, 1.12], [295, 1.52], [295, 1.52], [314, 0.56], [314, 0.56], [326, 1.0], [326, 1.0], [337, 0.52], [337, 0.52], [354, 1.0], [354, 1.0], [366, 1.04], [366, 1.04], [390, 0.97], [390, 0.97], [396, 1.44], [396, 1.44], [413, 1.34], [413, 1.34], [436, 1.4], [436, 1.4], [455, 1.17], [455, 1.17], [463, 1.37], [463, 1.37], [496, 0.41], [496, 0.41], [611, 0.94], [611, 0.94], [637, 1.04], [637, 1.04]]}, {"at": "q = (1/2, 1/2, 1/2)", "percent_of_zone": 25.0, "modes_as_cm-1_and_gruneisen_parameter": [[82, 0.9], [82, 0.9], [117, 0.2], [117, 0.2], [126, 0.8], [126, 0.8], [146, 0.3], [146, 0.3], [157, 0.0], [157, 0.0], [167, 0.9], [167, 0.9], [177, 0.94], [177, 0.94], [184, 1.21], [184, 1.21], [190, 0.22], [190, 0.22], [215, 0.42], [215, 0.42], [215, 1.1], [215, 1.1], [247, 0.76], [247, 0.76], [256, 1.35], [256, 1.35], [269, 0.88], [269, 0.88], [289, 1.44], [289, 1.44], [289, 0.92], [289, 0.92], [307, 1.45], [307, 1.45], [309, 1.2], [309, 1.2], [355, 1.02], [355, 1.02], [357, 0.51], [357, 0.51], [375, 1.44], [375, 1.44], [385, 1.11], [385, 1.11], [400, 1.5], [400, 1.5], [428, 0.79], [428, 0.79], [443, 1.16], [443, 1.16], [454, 1.66], [454, 1.66], [464, 1.28], [464, 1.28], [491, 0.32], [491, 0.32], [601, 1.05], [601, 1.05], [608, 0.91], [608, 0.91]]}]}, "measured": ["Measured on ZrF4 (C2/c): density 4.6 g/cm³ (289 K).", "Measured on ZrF4 (C2/c): density 4.5 g/cm³.", "Measured on ZrF4 (monoclinic, C2/c): density 4.6 g/cm³ (single crystal).", "Measured on ZrF4 (monoclinic, C2/c): heat capacity 103.7 J/(mol K), or 20.74 J/(K·mol of atoms) (298 K).", "Measured on ZrF4 (monoclinic, C2/c): heat capacity 103.7 J/(mol K) (298 K).", "Measured on ZrF4 (C2/c): heat capacity 103.4 J/(mol K) (298 K).", "Measured on ZrF4 (P42/m): volume 12.04 Å³/atom (293 K, diffraction)."], "structure": {"cell": {"a": 5.589, "b": 5.602, "c": 7.98, "beta": 105.91}, "sites": [["Zr", "4e", 0.2117, 0.1666, 0.1698], ["F", "4e", 0.0053, 0.0399, 0.7086], ["F", "4e", 0.1414, 0.6578, 0.5213], ["F", "4e", 0.3131, 0.2405, 0.4522], ["F", "4e", 0.4827, 0.0423, 0.7348]], "relaxed_in": "r²SCAN", "starting_structure": "a measured one from the Crystallography Open Database"}, "ground_state": {"method": "r²SCAN", "program": "dft", "energy_above_hull_meV_per_atom": 0, "magnetic_order": "none"}, "notes_on_the_results": {"notes": ["As a check, a set that samples the zone more coarsely (2 special wavevectors, in supercells of up to 40 atoms) gives a mean coefficient of 8.8 × 10⁻⁶/K and a mean Grüneisen parameter of 0.90, both at 300 K. In one direction the two sets' coefficients differ by up to 3.5 × 10⁻⁶/K. Both sets were chosen from the lattice alone, since none of the learned potentials could guide the choice.", "By 1000 K its length in one direction has changed by over 1.7%, beyond which this first-order theory isn't trusted. At face value, and if the crystal stays solid, its mean coefficients in 10⁻⁶/K are 10.6 at 1000 K, 10.7 at 1300 K and an average of 10.2 from 300 to 1000 K, none of which is counted as a result.", "In the coarser set of wavevectors, the Grüneisen parameters of the groups of modes differ by up to 0.03, and their mean frequencies by up to 1%.", "Modes with a negative Grüneisen parameter cancel 1% of what the rest adds to the mean coefficient. In the coarser set that share is 2%.", "In so low a symmetry the expansion's principal directions needn't be the cell's axes. That of the lowest coefficient lies at 29° to a, 90° to b and 45° to c, and that of the highest at 61° to a, 90° to b and 45° to c. At the rate that holds at 300 K, β changes by −1.36° for each 1000 K.", "In DFT the crystal has no imaginary mode at the wavevectors that were calculated for these numbers, at the volume that it has at rest. But in the learned potentials PET-OMAD, PET-MAD and PET-OMat, which relax the structure in place of DFT, the crystal has imaginary modes of 32i, 34i and 34i cm⁻¹ at rest or under a slight strain. None of the distortions that DFT tried, which a separate search in learned potentials chose and which were frozen in with nothing relaxed, lowers its energy by as much as 0.3 meV per atom. If it has a very soft mode after all, so few wavevectors miss what that adds.", "A separate calculation of its harmonic spectrum, by frozen waves, found no imaginary mode at its own wavevectors."]}, "run_times": {"this_property": ["The learned potential PET-OMAD, relaxation, and quasi-harmonic phonons in supercells (20-atom unit cell): 2.4 min on 16 vCPUs (AMD EPYC).", "The learned potential PET-MAD, relaxation, and quasi-harmonic phonons in supercells (20-atom unit cell): 4.0 min on 16 vCPUs (AMD EPYC).", "The learned potential PET-OMat, relaxation, and quasi-harmonic phonons in supercells (20-atom unit cell): 2.4 min on 16 vCPUs (AMD EPYC).", "The learned potential PET-MAD, search for soft phonons and shears in small supercells, with nothing relaxed (20-atom unit cell, 8 irreducible q-points): 40 s on 4 vCPUs (AMD EPYC).", "The learned potential PET-OMat, search for soft phonons and shears in small supercells, with nothing relaxed (20-atom unit cell, 8 irreducible q-points): 30 s on 4 vCPUs (AMD EPYC).", "r²SCAN single point, 485 runs: from 11 s (20 atoms, 180 k-points) to 1.8 min (40 atoms, 3×3×3 k-mesh) on 16 vCPUs, summing to 2.8 h.", "r²SCAN single point, 62 runs (20 atoms, 90 k-points): 17 to 37 s each on 4 vCPUs (Intel Xeon), summing to 29 min.", "Together these used 49 vCPU-hours."]}}